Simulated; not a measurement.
{"formula": "CaCu2Al2", "space_group": "I4/mmm", "property": "optical response and colour of a metal", "method": {"name": "r²SCAN", "program": "dft", "known_error": "In our tests on 21 metals, its reflectance near 633 nm missed the measured one by 4 percentage points in the median, but by 19 to 28 in copper, TiN and AuAl₂, and in an earlier test by 38 in VN."}, "notes": ["The spectrum is that of independent particles, without local fields or spin–orbit coupling. The free electrons' damping isn't calculated, but taken as 0.1 eV. The transitions between bands are smeared by 0.1 eV, and their lifetimes, which would smooth peaks and dips, are left out.", "A reflectance is a flat surface's at normal incidence, and the colour is that of its mirror reflection in daylight. They and ε are means over polarisations. The film is free-standing and has that mean ε, and the sunlight is AM1.5G. The sphere is far smaller than the wavelength, and a value for a range is a mean over photon energy. The dip is the lowest clear local minimum from 390 to 750 nm, and its place is only rough.", "r²SCAN puts the filled d bands of Cu too high, so any transitions from them begin too low, in a true metal by some tenths of an eV.", "The lowest plasmon is taken as the first energy at which ε₁ rises through zero with an ε₂ under 2, or under 5 if that zero is sharp. The strongest peak of energy loss can lie far higher. Over 8 eV ε₁ often grazes zero, so the plasmon can be many eV wide, and another zero could have counted. Its energy hasn't been tested against measurement."], "values": {"unscreened_plasma_energy_of_free_electrons_eV": 6.64, "least_unscreened_plasma_energy_over_polarisations_eV": 5.78, "polarisation_of_plasmon_and_onset": "across c", "lowest_plasmon_eV": 12.89, "interband_onset_eV": null, "reflectance_percent": {"450 nm": 57, "550 nm": 69, "633 nm": 68, "650 nm": 66}, "permittivity_at_633_nm": {"ε1": -12, "ε2": 17}, "dip_in_reflectance": {"wavelength_nm": 670, "reflectance_percent": 64}, "interband_ε2": {"0.5 eV": 52, "0.75 eV": 29, "1 eV": 26, "1.25 eV": 29, "1.5 eV": 15, "2 eV": 15, "3 eV": 6.8, "5 eV": 4.9}, "plasmonic_quality_−ε1/ε2_at_633_nm": 0.71, "colour_CIELAB": {"L*": 86, "a*": -2, "b*": 8, "C*": 9}, "sunlight_absorbed_by_an_opaque_piece_percent": 27, "daylight_through_a_10_nm_film_percent": 32, "width_of_hyperbolic_range_eV": 0.0, "absorption_of_a_small_sphere_in_water_um2_per_um3": {"400 to 700 nm": 25, "700 to 1350 nm": 3.7}, "mean_interband_ε2_from_800_to_2500_nm": 28}, "structure": {"cell": {"a": 4.076, "c": 10.654}, "sites": [["Ca", "2a", 0, 0, 0], ["Cu", "4e", 0, 0, 0.3839], ["Al", "4d", 0, 0.5, 0.25]], "relaxed_in": "r²SCAN", "starting_structure": "a calculated one from the Alexandria database"}, "ground_state": {"method": "r²SCAN", "program": "dft", "energy_above_hull_meV_per_atom": 45, "magnetic_order": "none"}, "notes_on_the_results": {"notes": ["The free electrons' plasma energy is 6.64 eV (7.0 across c and 5.8 along c). The plasmon is given for light polarised across c, where the crystal conducts best. With the transitions between bands, the lowest plasmon lies at 12.89 eV, where that polarisation's ε₁ rises through zero and ε₂, with the free electrons' part, is 0.55.", "Up to 8 eV, the mean ε₂ of the transitions between bands has a local peak of 8.8 at 3.5 eV. For light polarised across c, the ε₂ of the transitions between bands is already over 1 at 0.3 eV, the lowest energy that is looked at, so no onset is given. A clear window, in which it stays under 1 just above the plasmon, is looked for only where the plasmon lies under 5 eV.", "At 633 nm, by axis, ε is −9.9 + 19i across c and −16 + 13i along c. Depending on the polarisation, it reflects 65% across c and 76% along c, a contrast of 11 points.", "The absorption of a small sphere of it in water has no strong, clear peak between 0.5 and 5 eV, but rises to 113 μm² per μm³ by 5 eV. The sphere's plasmon needs ε₁ near −3.5 and a small ε₂.", "From 3.28 eV to 3.43 eV, ε₁ is negative for one polarisation and positive for another, and that is the widest of several such stretches. But to count as hyperbolic it has to be larger in size than ε₂ in both, and no such range is 0.05 eV wide. Within that stretch it comes nearest at 3.36 eV, where ε is −3.5 + 8.6i across c and 0.30 + 8.1i along c."]}, "run_times": {"this_property": ["r²SCAN single point with independent-particle optics (5 atoms, 800 k-points, 400-point k-mesh for the optics, 61 bands, k·p interpolation between the k-points): 31 s on 4 vCPUs (AMD EPYC)."]}}